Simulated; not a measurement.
{"formula": "LaTaN3", "space_group": "C2/m", "property": "relaxed structure and formation energy", "method": {"name": "r²SCAN", "program": "dft", "known_error": "On compounds other than oxides and halides in our tests, it missed measured formation enthalpies by 0.06 eV per atom and volumes by 1.6% on average. Its competing phases and elements may have used any of our builds. Put on one zero, their energies agreed within 0.13 meV per atom in nine of ten, but about one magnetic run in fifty ended in another state."}, "notes": ["A learned potential took the relaxation's first steps, and DFT finished it. No distortion of lower symmetry was looked for, except any that an order of spins or orbitals brings, so the crystal may be unstable against one.", "In our tests the cohesive energies of 22 transition metals missed by 0.4 eV per atom on average, and a compound carries its elements' errors in proportion.", "The states at the Fermi level are averaged over about 0.1 eV.", "A label such as N1 counts that element's sites, in the structure's order.", "The formation energy is relative to double hcp La, bcc Ta and N₂ molecules."], "values": {"formation_energy_eV_per_atom": -1.304, "energy_above_hull_meV_per_atom": 128, "cohesive_energy_eV_per_atom": 6.55, "band_gap_eV": 0.0, "states_at_fermi_level_per_eV_per_atom": 0.22, "unenhanced_sommerfeld_coefficient_mJ_per_K2_per_mol_of_atoms": 0.52, "density_g_per_cm3": 7.47, "volume_Å3_per_atom": 16.08, "magnetic_order": "antiferromagnetic", "kind_of_order_is_decided_in_this_method": false, "net_moment_μB_per_formula_unit": 0.0, "formation_energy_with_spin_orbit_eV_per_atom": -1.301, "band_gap_with_spin_orbit_eV": 0.0, "states_at_fermi_level_with_spin_orbit_per_eV_per_atom": 0.22, "dimensions_of_bonding": 3, "is_polar": false, "nearest_neighbours_Å": {"N–N": 1.25, "Ta–N": 2.0, "La–N": 2.42}, "neighbours": {"La": "7 N at 2.42 to 2.65 Å, 4 Ta (2 at 3.46 and 2 at 3.47 Å) and 2 La at 3.78 Å", "Ta": "5 N (1 at 2.00, 2 at 2.04 and 2 at 2.18 Å), 2 Ta at 2.90 Å and 4 La (2 at 3.46 and 2 at 3.47 Å) [TaN₅ trigonal bipyramid]", "N1": "1 N at 1.25 Å and 3 La (1 at 2.42, 1 at 2.53 and 1 at 2.60 Å)", "N2": "3 Ta (1 at 2.00 and 2 at 2.18 Å) and 2 La at 2.64 and 2.65 Å", "N3": "2 Ta at 2.04 Å (136° apart) and 2 La at 2.46 Å"}, "lowest_mixture_of_other_formulas": [{"formula": "La3Ta2N6", "space_group": "I4/mmm", "share_of_atoms": 0.733, "formation_energy_eV_per_atom": -1.643, "structure_is_from": "the Materials Project"}, {"formula": "Ta3N5", "space_group": "Cmcm", "share_of_atoms": 0.178, "formation_energy_eV_per_atom": -1.274, "structure_is_from": "the Materials Project"}, {"formula": "N2", "space_group": "Pa-3", "share_of_atoms": 0.089, "formation_energy_eV_per_atom": -0.016, "structure_is_from": "the Materials Project"}], "energy_above_that_mixture_meV_per_atom": 128}, "structure": {"cell": {"a": 19.616, "b": 4.357, "c": 3.777, "beta": 94.91}, "sites": [["La", "4i", 0.1024, 0, 0.4371], ["Ta", "4i", 0.2992, 0, 0.0216], ["N", "4i", 0.0205, 0, 0.8819], ["N", "4i", 0.1971, 0, 0.9775], ["N", "4i", 0.3387, 0, 0.5387]], "relaxed_in": "r²SCAN", "before_relaxation": {"source": "a calculated one from the Alexandria database", "space_group": "C2/m", "cell": {"a": 19.77, "b": 4.372, "c": 3.767, "beta": 94.73}, "sites": [["La", "4i", 0.1022, 0, 0.4408], ["Ta", "4i", 0.2993, 0, 0.0207], ["N", "4i", 0.0211, 0, 0.8834], ["N", "4i", 0.197, 0, 0.9788], ["N", "4i", 0.3397, 0, 0.5376]]}}, "notes_on_the_results": {"notes": ["The values with spin–orbit coupling rest on a further run, with no atom moved and the spins started along c. All the others leave it out. The coupling's change in the states at the Fermi level is only rough, above all near a band's edge, since its tetrahedra aren't corrected for the bands' curvature.", "The hull is built from a list of measured and predicted phases of these elements, in the same method. Most of those were relaxed by a learned potential and then loosely by DFT, which in a few left the potential's cell as it was. Unlike the crystal, the competing phases and elements weren't searched for opposed orders of spins that no one atom holds, which could lower some of them.", "Through its 7 N, La shares edges with 4 La and 4 Ta, and corners with 2 La and 2 Ta. Through its 5 N, Ta shares edges with 4 La and 2 Ta, and corners with 2 La and 4 Ta (Ta–N–Ta 136 to 176°).", "Another structure of this formula, one from the Materials Project in space group P2_1/c, lies 69 meV per atom below the crystal. That structure has a formation energy of −1.373 eV per atom and 13.7 Å³ per atom, and is listed with 20 atoms in its primitive cell. On its own mesh of k-points, that structure's gap is 0.8 eV in r²SCAN (a full calculation, which looks between those k-points, may find it up to 1 eV narrower, or closed).", "The magnetic order is undecided, since the lowest states are too close to rank with confidence. Each spin is spread over several atoms or lies between them. The spin density's absolute value adds up to 0.34 μB per formula unit, and the moments within atomic spheres, without their signs, to 0.12. The state that counts as parallel spins has a net moment of 0.24 μB per formula unit. DFT often gives a metal weak moments that the real one lacks, so this one's may not be real.", "Its electrons could fill whole bands, but these overlap the next by at least 0.78 eV."]}, "run_times": {"relaxation_and_ground_state": ["The learned potential PET-MAD, first guess at the structure, which DFT may not use (10 atoms): 11 s on 4 vCPUs (AMD EPYC).", "r²SCAN single point, 2 runs (10 atoms): 8 s (60 k-points, spin-polarised) and 13 s (224 k-points, light settings) on 4 vCPUs (AMD EPYC).", "r²SCAN single point, 10 runs: from 7 s (10 atoms, 224 k-points, spin-polarised, light settings) to 48 s (20 atoms, 120 k-points, spin-polarised, light settings) on 16 vCPUs (AMD EPYC), summing to 2.6 min.", "r²SCAN relaxation, 3 runs (10 atoms): from 11 s (240 k-points, 5 steps) to 22 s (576 k-points, 6 steps) on 16 vCPUs (AMD EPYC), summing to 54 s.", "r²SCAN single point, 18 runs (spin-polarised): from 19 s (10 atoms, 96 k-points, light settings) to 2.2 min (20 atoms, 288 k-points) on 4 vCPUs (Intel Xeon), summing to 19 min.", "r²SCAN single point, 5 runs (20 atoms, spin-polarised): from 29 s (288 k-points) to 2.7 min (800 k-points) on 16 vCPUs (Intel Xeon), summing to 6.5 min.", "r²SCAN relaxation (20 atoms, 147 k-points, spin-polarised, 6 steps): 72 s on 16 vCPUs (Intel Xeon).", "r²SCAN single point with band energies (20 atoms, 288 k-points, bands at 394 k-points, spin-polarised): 2.8 min on 16 vCPUs (Intel Xeon).", "r²SCAN single point with density of states (20 atoms, 75 k-points, 600-point k-mesh for the density of states, spin-polarised): 38 s on 16 vCPUs (Intel Xeon).", "r²SCAN+SOC single point with density of states (20 atoms, 75 k-points, 600-point k-mesh for the density of states): 30 min on 16 vCPUs (Intel Xeon).", "Together these used 13 vCPU-hours."]}}